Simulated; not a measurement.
{"formula": "Rb3U3ZrS8", "space_group": "R-3m", "property": "Bader charges", "method": {"name": "r²SCAN+rVV10, with Bader's analysis of the density", "program": "our DFT code", "known_error": "In our tests on over 100 crystals, our DFT code's and VASP's mean charges of an element differed by 0.01 e in the median, and by about 0.3 e at most, in perchlorates, where our DFT code's match a calculation with all the electrons."}, "notes": ["A Bader charge is not an oxidation state: in a salt it's usually smaller, and in an alloy it also counts how the atoms share the space.", "Our own script averages the atoms' charges, and gives any maximum of the density on a bond between two like atoms of a non-metal or metalloid to those atoms.", "Electrons between the atoms, as in an electride, count as an atom's unless the density has a maximum there.", "The values leave out spin–orbit coupling.", "The remaining notes are on the crystal's structure and ground state.", "A partly filled 5f shell has several states in r²SCAN, and a calculation can end in one that is up to 0.1 eV per atom above the lowest, with another gap and another ranking of the magnetic orders.", "The ground state's moments on uranium are the spins alone, without the orbital moments that spin–orbit coupling brings. The real moments on uranium, and their order, may be quite different, or they may vanish.", "r²SCAN puts the filled 5f levels of uranium too high and the empty ones too low, which can close a gap, and then makes its magnetic order unreliable.", "r²SCAN+rVV10 can give a metal moments that are too large, or that the real one lacks, and can choose the wrong order."], "caution": "The crystal's structure or ground state is in some doubt; see the notes after the results.", "values": {"mean_charges_e": {"Rb": 0.81, "U": 1.95, "Zr": 2.09, "S": -1.29}, "mean_basin_volumes_Å3": {"Rb": 27.7, "U": 21.0, "Zr": 13.4, "S": 31.8}}, "structure": {"cell": {"a": 7.966, "c": 23.47}, "sites": [["Rb", "9d", 0.5, 0, 0.5], ["U", "9e", 0.5, 0, 0], ["Zr", "3a", 0, 0, 0], ["S", "6c", 0, 0, 0.2662], ["S", "18h", 0.1574, 0.8426, 0.0631]], "relaxed_in": "r²SCAN+rVV10", "starting_structure": "a calculated one from the Alexandria database"}, "ground_state": {"method": "r²SCAN+rVV10", "program": "our DFT code", "energy_above_hull_meV_per_atom": 18, "magnetic_order": "ferromagnetic", "kind_of_order_is_decided_in_this_method": false}, "notes_on_the_results": {"notes": ["The basins leave out 4% of the cell, where the density is under 0.001 electrons per bohr³.", "The remaining notes are on the crystal's structure and ground state.", "The magnetic order is undecided, since the lowest states are too close to rank with confidence.", "The ground state's bands, in r²SCAN+rVV10, touch or overlap only slightly, and that functional can close a real gap."]}, "run_times": {"this_property": ["Our DFT code, r²SCAN+rVV10 single point with Bader charges (15 atoms, 256 k-points, spin-polarised): 78 s on 16 vCPUs (AMD EPYC)."]}}